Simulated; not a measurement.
{"formula": "BaAl2O4", "space_group": "Ama2", "property": "Seebeck coefficient against doping and temperature", "of": {"carriers": "holes"}, "method": {"name": "Boltzmann equation at a constant relaxation time, on HSE06's bands with spin–orbit coupling, as our own script fitted them to its levels and r²SCAN's", "program": "The DFT code and BoltzTraP2 26.3.1", "known_error": "In our only tests with gaps over 1 eV in r²SCAN, on three oxides and TiCoSb, whose gaps reach 2.2 eV, it fell short of all 14 measured coefficients, typically by a third. Our checks add no k-points between the lines that a note describes, so a value can occasionally be off by several times what they show, above all where many bands cross near an edge, as in a supercell."}, "notes": ["Each mass is that of one parabolic band with as many holes and the same conductivity or Seebeck coefficient.", "The values without an axis are for grains of all orientations side by side.", "While one sign of carrier conducts, the coefficient depends on how the relaxation time changes with energy, and not on its length. The second set of values has scattering in proportion to the density of states, which in doped crystals missed measurements by more, nearly always falling short, and sometimes had the wrong sign.", "Doping only moves the Fermi level in the static crystal's bands, which is crude at 10²¹ per cm³. Phonon drag and polarons are left out, and whether the crystal can be so doped or so heated isn't calculated.", "The remaining notes are on the crystal's structure and ground state.", "The gap in r²SCAN is typically 20 to 30% too narrow, by our tests."], "caution": "Some of these results are doubtful; see the notes after them.", "values": {"net_doping_per_cm3": [1e+18, 1e+19, 1e+20, 1e+21], "seebeck_coefficient_microvolt_per_K": {"300 K": [586, 389, 202, 81], "600 K": [706, 508, 315, 152], "900 K": [775, 577, 381, 198]}, "seebeck_coefficient_with_scattering_by_density_of_states_microvolt_per_K": {"300 K": [524, 327, 140, -3], "600 K": [619, 421, 226, 57], "900 K": [686, 488, 291, 110]}, "seebeck_coefficient_by_axis_microvolt_per_K": {"a": {"300 K": [594, 397, 212, 101], "600 K": [730, 532, 339, 176], "900 K": [797, 598, 402, 215]}, "b": {"300 K": [577, 380, 191, 47], "600 K": [670, 472, 277, 101], "900 K": [730, 532, 335, 150]}, "c": {"300 K": [null, null, null, 60], "600 K": [null, null, null, 126], "900 K": [null, null, null, null]}}, "conductivity_over_relaxation_time_1e18_per_ohm_m_s": {"300 K": [0.016, 0.16, 1.6, 11], "600 K": [0.012, 0.12, 1.1, 8.9], "900 K": [0.0085, 0.085, 0.83, 7.2]}, "conductivity_over_relaxation_time_by_axis_1e18_per_ohm_m_s": {"a": {"300 K": [0.025, 0.25, 2.5, 20], "600 K": [0.021, 0.21, 2.0, 18], "900 K": [0.017, 0.17, 1.7, 15]}, "b": {"300 K": [0.02, 0.2, 1.9, 11], "600 K": [0.012, 0.12, 1.2, 7.6], "900 K": [0.0073, 0.073, 0.71, 5.3]}, "c": {"300 K": [null, null, null, 2.0], "600 K": [null, null, null, 1.5], "900 K": [null, null, null, null]}}, "fermi_level_below_the_valence_band_top_eV": {"300 K": [-0.11, -0.05, 0.02, 0.13], "600 K": [-0.29, -0.17, -0.05, 0.09], "900 K": [-0.51, -0.33, -0.15, 0.04]}, "conductivity_mass_in_electron_masses": {"300 K": [1.7, 1.7, 1.8, 2.5], "600 K": [2.4, 2.4, 2.5, 3.2], "900 K": [3.3, 3.3, 3.4, 3.9]}, "seebeck_mass_in_electron_masses": {"300 K": [2.0, 2.1, 2.1, 2.8], "600 K": [2.6, 2.6, 2.7, 3.1], "900 K": [3.0, 3.0, 3.0, 3.1]}, "highest_power_factor_over_relaxation_time_1e10_W_per_m_K2_s": {"300 K": null, "600 K": 21, "900 K": 28}, "doping_at_that_power_factor_per_cm3": {"300 K": null, "600 K": 1e+21, "900 K": 1e+21}, "seebeck_coefficient_at_that_power_factor_microvolt_per_K": {"300 K": null, "600 K": 152, "900 K": 198}, "gap_of_these_bands_eV": 5.57}, "structure": {"cell": {"a": 8.808, "b": 9.124, "c": 5.172}, "sites": [["Ba", "4b", 0.25, 0.003, 0], ["Al", "8c", 0.0546, 0.3303, 0.0111], ["O", "4a", 0, 0, 0.6385], ["O", "4b", 0.25, 0.3181, 0.066], ["O", "8c", 0.0252, 0.3191, 0.6759]], "relaxed_in": "r²SCAN", "starting_structure": "a calculated one from the Open Quantum Materials Database"}, "ground_state": {"method": "r²SCAN", "program": "dft", "energy_above_hull_meV_per_atom": 0, "magnetic_order": "none"}, "notes_on_the_results": {"notes": ["The bands are r²SCAN's, corrected by a fit to HSE06's own levels at 52 k-points. Near the edges the fit misses a point that is left out of it by about 1 meV, on average.", "The bands have a gap of 5.57 eV, against a gap of 4.54 eV in r²SCAN with spin–orbit coupling.", "Within 0.3 eV of their top, the valence bands have maxima at Γ (one valley) and at Γ (one valley, 0.24 eV lower).", "The sums count the calculated bands' states within 1.2 eV of the band edges, with BoltzTraP2's limit on the Fermi function's argument (fd._FD_XMAX) set to 60. For the second set, our script finds the mean squared velocity at each energy in bins of 0.005 meV, on up to eight randomly shifted k-meshes.", "BoltzTraP2 interpolated the bands from 407 k-points that symmetry leaves distinct, and misses further points near the edges by about 1 meV. The crystal's lattice planes lie up to 8.8 Å apart, so each k-point near a band edge was put on a line of 12 across the zone, at right angles to those planes. As a check, the sums were repeated with lines of half as many, and with a Fourier series that is smoother from one line to the next, each time with other random shifts. That changes the given tables of Seebeck coefficients and conductivities by 5% or less, with a coefficient's size taken as at least 86 μV/K and at most 500. Any that it changes by over 5%, or doesn't give, is null, as is an axis's coefficient wherever its conductivity is. So is any mass or power factor that rests on one, or itself changes by over 10%, or whose best doping isn't settled.", "The highest power factor is sought among the dopings of 10¹⁷ to 10²¹ per cm³ that give the coefficient the carriers' own sign, and leave the Fermi level within 0.5 eV of the gap. At 600 and 900 K it is still rising at one of those limits."]}, "run_times": {"this_property": ["r²SCAN+SOC single point with band energies, 4 runs (14 atoms, 48 k-points): from 11 s (bands at 11 k-points) to 37 s (bands at 91 k-points) on 16 vCPUs, summing to 84 s.", "Gaussian-process model of a hybrid's correction to the bands, 3 runs: 2 s each on 4 vCPUs (AMD EPYC), summing to 6 s.", "HSE06+SOC single point with band energies, 2 runs (14 atoms, 24 k-points, light settings): 2.2 min (bands at 18 k-points) and 4.1 min (bands at 23 k-points) on 16 vCPUs (Intel Xeon).", "r²SCAN+SOC single point with band energies, 2 runs (14 atoms, 48 k-points): 55 s (bands at 141 k-points) and 58 s (bands at 140 k-points) on 16 vCPUs (Intel Xeon).", "BoltzTraP2, band interpolation and Boltzmann transport, 3 runs (14 atoms, 20 bands): from 33 s to 35 s (both of those: 407 irreducible k-points) on 4 vCPUs (Intel Xeon), summing to 1.7 min.", "BoltzTraP2, band interpolation and search for valleys (14 atoms, 20 bands, 132 irreducible k-points): 2 s on 4 vCPUs (Intel Xeon).", "Together these used 2.7 vCPU-hours."]}}